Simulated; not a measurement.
{"formula": "Cd3P2", "space_group": "P4_2/nmc", "property": "the gap and the moments in a hybrid functional", "method": {"name": "a hybrid functional, starting from the crystal as relaxed in r²SCAN", "program": "dft", "settings": {"hybrid": "B3LYP"}, "run_in": "B3LYP", "as_run": ["The DFT code calculated the crystal as relaxed in r²SCAN, with no atom moved, in B3LYP, which has 20% exact exchange at every range, with parameters fitted to molecules."], "in_general": "Bands and any moments are made self-consistent in the hybrid from the ground state's magnetic order, with atoms held and without spin–orbit coupling. The less a crystal screens, the more exact exchange it needs. In our tests against 125 nonmagnetic solids' measured gaps, HSE06 was mostly nearer where PBE0 gave under 5 eV, which averaged 0.5 too wide. PBE0 was nearer above. Beyond 6.5 eV both fell short. The DFT code gives the levels and the moments, and our own scripts find the band edges among them.", "caveats": ["This is the tetragonal Cd₃P₂, of the Zn₃P₂ type. It has also been described as cubic."]}, "notes": ["The DFT code calculated the crystal as relaxed in r²SCAN, with no atom moved, in B3LYP, which has 20% exact exchange at every range, with parameters fitted to molecules."], "structure": {"origin_choice": 2, "cell": {"a": 8.788, "c": 12.341}, "sites": [["Cd", "8g", 0.25, 0.0398, 0.1325], ["Cd", "8g", 0.25, 0.5068, 0.3998], ["Cd", "8g", 0.25, 0.5355, 0.8511], ["P", "4c", 0.75, 0.25, 0.0073], ["P", "4d", 0.25, 0.25, 0.4906], ["P", "8f", 0.0075, 0.9925, 0.25]], "relaxed_in": "r²SCAN", "starting_structure": "a calculated one from the Materials Project"}, "values": {"band_gap_by_B3LYP_in_eV": 0.92}, "notes_on_the_results": {"notes": ["Band gap (B3LYP): 0.92 eV, direct, at Γ. r²SCAN's own gap is 0.38 eV, and direct."]}, "run_times": {"this_calculation": ["B3LYP single point (40 atoms, 8 k-points): 50 s on 32 vCPUs (Intel Xeon).", "B3LYP single point with band energies (40 atoms, 8 k-points, bands at 2 k-points): 56 s on 32 vCPUs (AMD EPYC).", "Together these used 57 vCPU-minutes."]}}